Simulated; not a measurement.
{"formula": "LiMgAl3H12", "space_group": "P2_1/c", "property": "lattice thermal conductivity", "of": {"temperature_K": 300}, "method": {"name": "the phonons' Boltzmann equation with three-phonon, four-phonon and isotope scattering, and wave-like tunnelling between branches, on forces from r²SCAN", "program": "The DFT code, phono3py 4.13 and FourPhonon 1.3, with our own scripts for the force constants", "known_error": "In our tests near 300 K, some in PBEsol, crystals that were too anharmonic for this method or had imaginary modes came out at 0.3 to 4 times the measured value."}, "notes": ["The crystal is taken as perfectly ordered, and any mixing of its elements on one kind of site, as in a solid solution, would usually lower the conductivity, and greatly if their masses differ widely.", "An element's sites are numbered in the order in which the structure lists them.", "Wavevectors q are in the reciprocal axes of the conventional cell.", "The remaining notes are on the crystal's structure and ground state.", "The gap in r²SCAN is typically 20 to 30% too narrow, by our tests."], "caution": "Some of these results are doubtful; see the notes after them.", "values": {"conductivity_W_per_m_K": null}, "structure": {"cell": {"a": 8.278, "b": 8.741, "c": 14.019, "beta": 124.71}, "sites": [["Li", "4e", 0.1305, 0.0281, 0.3806], ["Mg", "4e", 0.3707, 0.0308, 0.1168], ["Al", "4e", 0.0411, 0.7485, 0.0034], ["Al", "4e", 0.2354, 0.1313, 0.8452], ["Al", "4e", 0.4765, 0.6226, 0.8608], ["H", "4e", -0.0014, 0.6253, 0.9072], ["H", "4e", 0.0507, 0.6867, 0.1146], ["H", "4e", 0.0422, 0.0271, 0.7841], ["H", "4e", 0.1261, 0.1204, 0.0623], ["H", "4e", 0.2098, 0.1883, 0.323], ["H", "4e", 0.2452, 0.661, 0.5463], ["H", "4e", 0.2986, 0.073, 0.5461], ["H", "4e", 0.3409, 0.624, 0.9088], ["H", "4e", 0.3609, 0.1039, 0.9856], ["H", "4e", 0.3786, 0.5066, 0.7513], ["H", "4e", 0.3839, 0.0709, 0.8123], ["H", "4e", 0.4786, 0.7123, 0.3078]], "relaxed_in": "r²SCAN", "starting_structure": "a calculated one from the Materials Project"}, "ground_state": {"method": "r²SCAN", "program": "dft", "energy_above_hull_meV_per_atom": 39, "magnetic_order": "none"}, "notes_on_the_results": {"notes": ["The conductivity isn't settled, since the calculation gives its phonons a mean width of 14.2% of their frequencies, which is too wide for the method, whose limit is 8%. That width may be the method's error, since the crystal has stiff bonds, with phonons up to 2022 cm⁻¹, and where such bonds swing, as in a molecular ion, this method can overstate four-phonon scattering. Without four-phonon scattering, whose calculated rates are unsure once they are so high, the mean width would be 6.1%. The fitted force constants give no imaginary phonon.", "The solution itself came to 1.00 W/(m K), as a mean over directions. That and the figures below may be far off, and count as no values. In our tests, crystals that were too anharmonic mostly came out at 0.4 to 0.9 times their measured conductivities, but CuI at 4 times. The force constants were fitted to the forces in 70 randomly displaced supercells, with Born charges found by perturbation theory with r²SCAN.", "By direction, the solution came to 1.02 W/(m K) along a, 1.07 along b and 0.93 along c.", "The heat capacity is 1.69 MJ/(m³ K). In displacements as large as classical thermal motion's, the cubic forces are 22% of the harmonic ones. The strongest bonds set that figure, which says little of a loosely held atom. Over all the modes, most of which carry little heat, the phonons' widths are on average 14.2% of their frequencies, and would be 6.1% without four-phonon scattering. Four-phonon collisions make 52% of the scattering of those that carry the heat.", "Half of the heat is carried by phonons below 49 cm⁻¹, and nine tenths below 125, in a spectrum that reaches 2022 and whose widest gap runs from 975 to 1778. Half is carried by free paths of over 6.1 nm, in modes that hold 0.69% of the heat capacity. Half is carried by phonons that are faster than 2.7 km/s, and half by those that live longer than 2.1 ps. These medians follow whichever modes still carry the heat, so more scattering can raise them.", "By frequency, 53% of the heat is carried below 50 cm⁻¹, and from there, in steps of 25 cm⁻¹, the shares are 23, 8, 6, 2, 2, 1 and 1%, with 5% above 225. By branch, counted from the lowest at each wavevector, the first 6 carry 24, 30, 11, 5, 4 and 3%, and the other 198 together 21%.", "These are the 8 modes with the largest shares of the heat on this mesh of 45 wavevectors, each with its number of equivalent wavevectors, its frequency, speed and lifetime, and their joint share: branch 2 at q = (0, 0, 1/3), ×2, 31 cm⁻¹, 3.1 km/s, 7.5 ps, 7.2%; branch 2 at q = (1/5, 0, 0), ×2, 32 cm⁻¹, 3.2 km/s, 4.8 ps, 4.5%; branch 2 at q = (0, 1/3, 0), ×2, 44 cm⁻¹, 3.2 km/s, 2.8 ps, 4.3%; branch 3 at q = (1/5, 0, −1/3), ×2, 41 cm⁻¹, 4.5 km/s, 2.5 ps, 4.2%; branch 1 at q = (1/5, 0, −1/3), ×2, 27 cm⁻¹, 2.7 km/s, 6.7 ps, 4.2%; branch 1 at q = (1/5, 0, 0), ×2, 31 cm⁻¹, 3.1 km/s, 4.3 ps, 4.0%; branch 2 at q = (1/5, 1/3, 0), ×4, 50 cm⁻¹, 2.9 km/s, 2.2 ps, 3.9%; branch 1 at q = (1/5, 1/3, −1/3), ×4, 44 cm⁻¹, 2.6 km/s, 2.5 ps, 3.7%. The modes nearest Γ also stand for the longer waves that the mesh misses, so their shares, and those of the lowest frequencies, depend on the mesh. The four-phonon rates are sampled at random, so the lifetime and share of a mode that is scattered mostly that way can be far off.", "It would be 50% higher without four-phonon scattering, the same with one isotope of each element, and the same by relaxation times, which treat every collision as resisting the flow. Tunnelling between modes gives 63% of it, or 0.63 W/(m K), which is left out of the shares of the heat above. Our own correction for the longest sound waves, which phono3py's mesh samples poorly, gives 9% of the conductivity. In grains of 100 nm, whose walls scatter every phonon, it is 0.97 W/(m K), or 97% as much. That includes 0.63 W/(m K) of tunnelling, which was calculated again with the walls' scattering added to the modes' widths. Of the heat in those grains, tunnelling aside, half is carried below 49 cm⁻¹ and nine tenths below 133, and the lowest three branches carry 63%. With tunnelling, the conductivity within such a grain is 0.98 W/(m K) along a, 1.04 along b and 0.90 along c. Tunnelling isn't calculated again for the mean values without four-phonon scattering and with one isotope of each element, but is held at 0.63 W/(m K).", "By the fitted force constants, the lowest optical mode at Γ is 63 cm⁻¹, with 59% of its kinetic energy on Al (33% on Al3 and 19% on Al2), 18% on Mg and 18% on H; and the lowest mode of the waves that double the cell, at q = (0, 0, 1/2), is 43 cm⁻¹, moving the atoms mostly along b, with 63% of its kinetic energy on Al (23% on Al1 and 22% on Al3), 20% on Mg and 11% on H. A mode can be low because its atoms are heavy, so these shares needn't show which atom is held most loosely.", "At 300 K its phonons are strongly damped. Heat then also shifts their frequencies, which is left out, and can change the value by a third or more. The widths and the four-phonon share may be too high, and the conductivity too low, since the crystal has stiff bonds, with phonons up to 2022 cm⁻¹, and where such bonds swing, as in a molecular ion, this method can overstate four-phonon scattering. Hydrogen's zero-point motion is large, and its effect on the force constants is left out. In our test, r²SCAN gave LiH 1.5 times its measured conductivity, and NaH 3 times a pressed pellet's.", "A separate calculation of its harmonic spectrum, by frozen waves, found no imaginary mode at its own wavevectors."]}, "run_times": {"this_property": ["Drawing of randomly displaced supercells: 16 s on 4 vCPUs (AMD EPYC).", "r²SCAN single point, 74 runs: from 9 s (204 atoms, 4 k-points) to 1.9 min (340 atoms, 4 k-points) on 16 vCPUs, summing to 28 min.", "r²SCAN DFPT permittivity and Born charges with their ground state (68 atoms, 12 k-points, further k-points of its own for the field's response): 22 s on 16 vCPUs (AMD EPYC).", "phono3py and FourPhonon, phonon Boltzmann transport with three-phonon scattering and randomly sampled four-phonon processes, after a fit of force constants to given forces (68 atoms, 45 three-phonon q-points): 43 min on 32 vCPUs (AMD EPYC).", "Together these used 31 vCPU-hours."]}}